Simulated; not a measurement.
{"formula": "OsSb2", "space_group": "Pnnm", "property": "relaxed structure and ground state", "method": {"name": "BEEF-vdW", "program": "VASP 6.6.1", "in_general": "The crystal is relaxed with density functional theory in VASP, a plane-wave PAW code, using BEEF-vdW, a nonlocal van der Waals functional that was trained on molecules, solids and surfaces, with spin. DFT starts from a learned potential's guess (PET-MAD or PET-OMat) where that lies near the starting structure, and from the starting structure too where the guess goes far. A few collinear magnetic orders are tried wherever a moment survives, and the relaxation keeps the starting symmetry unless such an order lowers it. All this is at 0 K, for perfectly ordered crystals, without zero-point energy, spin–orbit coupling or a Hubbard U. VASP gives the energies, forces and stresses, and our own optimiser moves the atoms and the cell, with the stress corrected for the finite cutoff."}, "values": {"volume_Å3_per_atom": 22.38, "density_g_per_cm3": 10.73, "formation_energy_eV_per_atom": 0.058, "band_gap_eV": 0.4, "least_direct_gap_eV": 0.78, "magnetic_order": "none"}, "structure": {"cell": {"a": 6.043, "b": 6.801, "c": 3.267}, "sites": [["Os", "2a", 0, 0, 0], ["Sb", "4g", 0.1814, 0.3582, 0]], "relaxed_in": "BEEF-vdW", "starting_structure": "a measured one from the Crystallography Open Database", "before_relaxation": {"space_group": "Pnnm", "cell": {"a": 5.938, "b": 6.696, "c": 3.204}, "sites": [["Os", "2a", 0, 0, 0], ["Sb", "4g", 0.1804, 0.3589, 0]]}}, "measured": ["Measured at 298 K: a = 5.938 Å, b = 6.696 Å and c = 3.204 Å (Bugaris et al., Inorganic Chemistry, 2014; COD 4340967). The relaxed volume is 5.4% larger. In the measured cell, the relaxed fractional coordinates put every atom within 0.01 Å of its measured place."], "notes_on_the_results": {"notes": ["Relaxed OsSb₂: space group Pnnm, 6 atoms in the primitive cell, 22.38 Å³ per atom, 10.73 g/cm³", "Neighbours: Os has 6 Sb (2 at 2.67 and 4 at 2.70 Å) and 2 Os at 3.27 Å. Sb has 3 Os (1 at 2.67 and 2 at 2.70 Å) and 1 Sb at 2.92 Å.", "Formation energy: 0.058 eV per atom, from hcp Os (space group P6_3/mmc) and rhombohedral Sb (space group R-3m).", "Magnetism: no moments survive from a start with parallel spins.", "Band gap (BEEF-vdW): 0.40 eV, indirect, from the zone-boundary point k = (0.5, 0.5, 0.5) to a point near k = (0, 0, 0.26). The least direct gap is 0.78 eV, at a point near k = (0, 0.25, 0.27). Here k is in the reciprocal axes of the conventional cell."]}, "run_times": {"this_calculation": ["VASP, BEEF-vdW single point, 3 runs (6 atoms): from 40 s (32 k-points, spin-polarised, light settings) to 67 s (160 k-points) on 16 vCPUs (AMD EPYC), summing to 2.7 min.", "The learned potential PET-OMat, finite-difference Hessian to precondition DFT's relaxation (6 atoms): 5 s on 4 vCPUs (AMD EPYC).", "VASP, BEEF-vdW relaxation (6 atoms, 72 k-points, 4 steps): 3.4 min on 16 vCPUs (AMD EPYC).", "VASP, BEEF-vdW single point with band energies (6 atoms, 160 k-points, bands at 224 k-points): 2.3 min on 16 vCPUs (AMD EPYC).", "Together these used 2.2 vCPU-hours."]}}